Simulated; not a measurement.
{"formula": "GdMgNi4", "space_group": "F-43m", "property": "relaxed structure and formation energy", "method": {"name": "r²SCAN", "program": "dft", "known_error": "On alloys and other crystals with few anions or none in our tests, it missed measured formation enthalpies by 0.05 eV per atom and volumes by 1.5% on average. Its competing phases and elements may have used one too. Put on one zero, their energies agreed within 0.13 meV per atom in nine of ten, but about one magnetic run in fifty ended in another state."}, "notes": ["A learned potential took the relaxation's first steps, and DFT finished it. No distortion of lower symmetry was looked for, except any that an order of spins or orbitals brings, so the crystal may be unstable against one.", "The hull is built from a list of measured and predicted phases of these elements, in the same method. Most of those were relaxed by a learned potential and then loosely by DFT, which in a few left the potential's cell as it was.", "In our tests the cohesive energies of 22 transition metals missed by 0.4 eV per atom on average, and a compound carries its elements' errors in proportion.", "The states at the Fermi level are averaged over about 0.1 eV.", "Our list of phases has no other structure of this formula, so none was compared.", "r²SCAN can choose the wrong magnetic order in a metal."], "values": {"formation_energy_eV_per_atom": -0.313, "energy_above_hull_meV_per_atom": 0, "cohesive_energy_eV_per_atom": 4.37, "band_gap_eV": 0.0, "states_at_fermi_level_per_eV_per_atom": 0.51, "unenhanced_sommerfeld_coefficient_mJ_per_K2_per_mol_of_atoms": 1.21, "density_g_per_cm3": 8.19, "volume_Å3_per_atom": 14.08, "magnetic_order": "ferrimagnetic", "kind_of_order_is_decided_in_this_method": true, "net_moment_μB_per_formula_unit": 6.35, "dimensions_of_bonding": 3, "is_polar": false, "nearest_neighbours_Å": {"Ni–Ni": 2.43, "Mg–Ni": 2.88, "Gd–Ni": 2.89}, "neighbours": {"Gd": "12 Ni at 2.89 Å and 4 Mg at 3.02 Å", "Mg": "12 Ni at 2.88 Å and 4 Gd at 3.02 Å", "Ni": "6 Ni (3 at 2.43 and 3 at 2.49 Å), 3 Mg at 2.88 Å and 3 Gd at 2.89 Å [icosahedron]"}, "lowest_mixture_of_other_formulas": [{"formula": "Gd2MgNi9", "space_group": "R3m", "share_of_atoms": 0.571, "formation_energy_eV_per_atom": -0.289, "structure_is_by_analogy": true}, {"formula": "Gd3MgNi8", "space_group": "R3m", "share_of_atoms": 0.286, "formation_energy_eV_per_atom": -0.324, "structure_is_by_analogy": true}, {"formula": "Mg2Ni", "space_group": "P6_222", "share_of_atoms": 0.143, "formation_energy_eV_per_atom": -0.123, "structure_is_from": "the Materials Project"}], "energy_above_that_mixture_meV_per_atom": -38}, "structure": {"cell": {"a": 6.965}, "sites": [["Gd", "4a", 0, 0, 0], ["Mg", "4c", 0.25, 0.25, 0.25], ["Ni", "16e", 0.6235, 0.6235, 0.6235]], "relaxed_in": "r²SCAN", "before_relaxation": {"source": "a calculated one from the Materials Project", "space_group": "F-43m", "cell": {"a": 6.963}, "sites": [["Gd", "4a", 0, 0, 0], ["Mg", "4c", 0.25, 0.25, 0.25], ["Ni", "16e", 0.6236, 0.6236, 0.6236]]}}, "notes_on_the_results": {"notes": ["The formation energy is relative to ferromagnetic hcp Gd, hcp Mg and ferromagnetic fcc Ni.", "The relaxed crystal is itself among the listed phases, one from the Materials Project, and the Materials Project or the COD lists a sample in its space group."]}, "run_times": {"relaxation_and_ground_state": ["r²SCAN single point (6 atoms, 5×5×5 k-mesh, spin-polarised): 29 s on 4 vCPUs (AMD EPYC).", "r²SCAN relaxation (6 atoms, 432 k-points, spin-polarised, 4 steps): 13 s on 4 vCPUs (AMD EPYC).", "r²SCAN single point, 4 runs (spin-polarised): from 11 s (6 atoms, 8×8×8 k-mesh, light settings) to 21 s (12 atoms, 256 k-points, light settings) on 4 vCPUs (AMD EPYC), summing to 69 s.", "r²SCAN single point, 3 runs (spin-polarised): from 17 s (12 atoms, 500 k-points) to 25 s (24 atoms, 128 k-points, light settings) on 16 vCPUs (AMD EPYC), summing to 62 s.", "r²SCAN single point with band energies (6 atoms, 1,024 k-points, bands at 96 k-points, spin-polarised): 36 s on 4 vCPUs (AMD EPYC).", "Together these used 26 vCPU-minutes."]}}